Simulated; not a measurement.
{"reaction": "Zr(NMe2)3(OH) → Zr(NMe2)3 + OH", "what": "Loss of OH from tris(dimethylamido)(hydroxo)zirconium as a radical, in the gas", "ligands": {"NMe2": "dimethylamido", "OH": "hydroxo"}, "about": "Each species is calculated as one uncharged molecule in vacuum, in its lowest form found, whatever its form in a real solid, liquid or vapour. Molecules are chosen to fill series, and some have never been made.", "series": ["Loss of OH from M(NMe2)3(OH) as a radical, in the gas", "Loss of X from Zr(NMe2)3X as a radical, in the gas", "Loss of OH from Zr(OH)Z3 as a radical, in the gas", "Loss of OH from Zr(OH)ₙ(NMe2)₄₋ₙ as a radical, in the gas"], "method": {"program": "The DFT code, in Gaussian basis sets, with all electrons and scalar relativity (X2C).", "structures": "Shapes, conformers and spins were searched with the learned potential OrbMol-v2. The lowest few of each spin were then relaxed in PBE0-D3(BJ), which also gave the harmonic vibrations. That used x2c-TZVPPall on C and H, and the energies' basis on other atoms.", "energies": "Single points on those structures, each with a search for lower electronic states, in x2c-TZVPPall (quadruple zeta from K on) with added diffuse functions, and with no counterpoise correction. Open shells are unrestricted, and so is a singlet where that lowers it. Each species has the spin that is lowest in ωB97M-V, which is the main method. ωB97M(2) is a double hybrid. Its second-order term can fail badly for a partly filled d shell, above all in the first row.", "CCSD(T)": "On restricted Hartree–Fock orbitals, in x2c-TZVPPall, plus MP2's change on going to x2c-QZVPPall with added diffuse functions. Hf to Hg instead have cc-pwCVTZ-PP and cc-pwCVQZ-PP, with core potentials. The valence is correlated, with any shells just under it, and the rest is frozen. It isn't extrapolated to a complete basis.", "thermal_terms": "An ideal gas at 1 bar, of rigid rotors with PBE0-D3(BJ)'s unscaled harmonic vibrations. The entropy of modes under about 100 cm⁻¹ is damped by Grimme's formula. Only one conformer counts, so entropies and free energies of floppy molecules are rough. All the methods share these terms, and the spin–orbit shift.", "charges_and_bond_orders": "Intrinsic charges and spin populations come from the DFT code's own form of intrinsic atomic orbitals, and bond orders are Wiberg–Mayer indices in similar orbitals.", "spin_orbit_coupling": "Its shift is that of self-consistent two-component PBE0, in a triple-zeta basis with spin–orbit core potentials on heavy atoms. A light degenerate radical has its first-order lowering instead, and a free F, Cl or Br atom has its hydride's shift plus that lowering (an atom's from the DFT code's built-in PBE atom)."}, "check_against_measurements": "This reaction counts as unchecked, as the check had too few cases like it. On 30 measured transition metals' bond enthalpies (nearly all to F, Cl or methyl, and none of them to Zr or Hf), ωB97M-V is off by a mean of 18 kJ/mol (4.8%), and passes the marks that were set beforehand.", "check_of_the_search": "Of 139 random reactions that were searched again, with 2.5 times the effort and other random starts, 0 of 263 species and 2 of 32 saddles came out over 4 kJ/mol lower. The largest fall in a barrier was 41 kJ/mol (13%). The reaction enthalpies moved by a mean of 0.1 kJ/mol (0.04%). That leaves out 1 whose repeat hadn't ended.", "products_less_reactants": {"enthalpy_at_298_K_kJ_per_mol": {"ωB97M-V": 534.5, "PBE0-D3(BJ)": 512.4, "r²SCAN-D4": 513.5, "ωB97M(2)": 532.6, "CCSD(T)": 528.6}, "agreement": "The 5 values agree on its sign. They span 22 kJ/mol, or 4% of ωB97M-V's.", "its_parts_kJ_per_mol": {"ωB97M-V electronic energy": 541.9, "spin–orbit shift": -0.9, "PBE0-D3(BJ) zero-point energy": -8.2, "heating to 298 K": 1.6}, "PBE0-D3(BJ)_entropy_at_298_K_J_per_mol_K": 122, "ωB97M-V_Gibbs_energy_at_1_bar_kJ_per_mol": {"298 K": 498, "500 K": 472, "700 K": 447}, "D3(BJ)_dispersion's_part_of_PBE0's_value_kJ_per_mol": 7.2}, "the_broken_bond_in_PBE0-D3(BJ)": {"ligand": "OH", "distances_Å": {"Zr–O": 1.956}, "bond_order": 0.91, "relaxed_force_constant_N_per_m": 260, "ligand's_intrinsic_charge_e": -0.45, "ligand's_Bader_charge_e": -0.71, "electronic_energy_to_part_the_unrelaxed_fragments_kJ_per_mol": 546, "their_relaxation_afterwards_kJ_per_mol": {"the rest": -25, "the ligand": -1}}, "ceilings_on_the_rate": {"method": "A rough ceiling, as no path was searched: the equilibrium constant, times the rate at which the two products would rejoin if every collision of hard spheres 5 Å across did so, and at most kT/h. A barrier to rejoining, a change of spin or the need to line up makes the real rate lower, perhaps by powers of ten. It's the forward rate alone, in the high-pressure limit, so a small molecule at a reactor's pressure can be far slower, and a surface far faster. The rates aren't checked against measurements, and an error of 10 kJ/mol changes one 8-fold at 300 °C. The methods share their entropies, whose error can be tenfold too, and isn't in the spread.", "200 °C": {"log10_of_the_rate_per_s": {"ωB97M-V": -42.6, "PBE0-D3(BJ)": -40.1, "r²SCAN-D4": -40.2, "ωB97M(2)": -42.3, "CCSD(T)": -41.9}, "spread_across_methods_in_powers_of_ten": 2.4, "in_ωB97M-V": {"set_by": "the products' parting", "ΔH_kJ_per_mol": 533, "log10_of_the_prefactor_of_exp(−ΔH/RT)_per_s": 16.3}}, "300 °C": {"log10_of_the_rate_per_s": {"ωB97M-V": -32.3, "PBE0-D3(BJ)": -30.3, "r²SCAN-D4": -30.4, "ωB97M(2)": -32.1, "CCSD(T)": -31.7}, "spread_across_methods_in_powers_of_ten": 2.0, "in_ωB97M-V": {"set_by": "the products' parting", "ΔH_kJ_per_mol": 532, "log10_of_the_prefactor_of_exp(−ΔH/RT)_per_s": 16.2}}, "400 °C": {"log10_of_the_rate_per_s": {"ωB97M-V": -25.1, "PBE0-D3(BJ)": -23.3, "r²SCAN-D4": -23.4, "ωB97M(2)": -24.9, "CCSD(T)": -24.6}, "spread_across_methods_in_powers_of_ten": 1.7, "in_ωB97M-V": {"set_by": "the products' parting", "ΔH_kJ_per_mol": 531, "log10_of_the_prefactor_of_exp(−ΔH/RT)_per_s": 16.2}}}, "species": [{"species": "Zr(NMe2)3(OH)", "name": "tris(dimethylamido)(hydroxo)zirconium", "formula": "C6H19N3OZr", "spin": "singlet", "starts_relaxed": {"by the learned potential": 32, "by DFT, until clearly higher": 1}, "in_PBE0-D3(BJ)": {"bonds_to_the_centre": [{"ligand": "NMe2", "count": 3, "distances_Å": {"Zr–N": 2.04}, "bond_order": 0.97, "relaxed_force_constant_N_per_m": 286, "ligand's_intrinsic_charge_e": -0.33}, {"ligand": "OH", "count": 1, "distances_Å": {"Zr–O": 1.956}, "bond_order": 0.91, "relaxed_force_constant_N_per_m": 260, "ligand's_intrinsic_charge_e": -0.45}], "angles_degrees": {"N–Zr–N": [106, 107], "N–Zr–O": [111, 112, 113]}, "centre's_charge_e": {"intrinsic": 1.45, "Bader": 2.46}, "dipole_moment_D": 0.52, "highest_filled_level_eV": -5.89, "orbital_gap_eV": 5.56, "zero_point_energy_kJ_per_mol": 670.1, "entropy_at_298_K_J_per_mol_K": 588, "strongest_harmonic_infrared_bands_[cm⁻¹,km/mol]": [[653, 174], [985, 407], [2964, 708], [2998, 284], [4023, 167]], "atoms_Å": "Zr 0.000 0.000 0.000; C -2.423 -1.543 -0.761; N -0.983 -1.618 -0.762; C -0.493 -2.811 -1.396; H -2.841 -1.557 -1.778; H -2.876 -2.378 -0.206; H -2.768 -0.618 -0.284; H -0.844 -3.717 -0.881; H 0.598 -2.825 -1.390; H -0.827 -2.886 -2.442; C 0.293 1.005 2.779; N -0.201 -0.124 2.029; C -0.812 -1.120 2.867; H 1.069 0.709 3.500; H 0.741 1.753 2.115; H -0.505 1.510 3.343; H -1.181 -1.952 2.264; H -1.659 -0.712 3.439; H -0.099 -1.527 3.599; C 2.438 0.137 -1.749; N 1.983 -0.237 -0.432; C 3.060 -0.662 0.422; H 1.603 0.482 -2.370; H 2.907 -0.708 -2.274; H 3.174 0.953 -1.715; H 2.684 -0.918 1.414; H 3.573 -1.547 0.018; H 3.822 0.123 0.542; O -0.677 1.682 -0.736; H -1.180 2.477 -0.867"}}, {"species": "Zr(NMe2)3", "name": "tris(dimethylamido)zirconium", "formula": "C6H18N3Zr", "spin": "doublet", "⟨S²⟩_in_ωB97M-V": 0.752, "starts_relaxed": {"by the learned potential": 32, "by DFT, until clearly higher": 1}, "in_PBE0-D3(BJ)": {"bonds_to_the_centre": [{"ligand": "NMe2", "count": 3, "distances_Å": {"Zr–N": 2.038}, "bond_order": 1.01, "relaxed_force_constant_N_per_m": 280, "ligand's_intrinsic_charge_e": -0.32}], "angles_degrees": {"N–Zr–N": [120]}, "centre's_charge_e": {"intrinsic": 0.97, "Bader": 1.82}, "centre's_intrinsic_spin_population": 1.06, "dipole_moment_D": 0.15, "highest_filled_level_eV": -3.89, "orbital_gap_eV": 3.01, "zero_point_energy_kJ_per_mol": 639.4, "entropy_at_298_K_J_per_mol_K": 526, "strongest_harmonic_infrared_bands_[cm⁻¹,km/mol]": [[549, 135], [982, 383], [1288, 153], [2968, 727], [3006, 228]], "atoms_Å": "Zr 0.000 0.000 0.000; C 1.768 2.464 -0.883; N 0.737 1.900 -0.054; C 0.171 2.877 0.843; H 2.158 1.722 -1.584; H 1.389 3.305 -1.481; H 2.613 2.841 -0.289; H 0.935 3.313 1.503; H -0.584 2.424 1.495; H -0.311 3.705 0.303; C -2.217 -1.719 1.071; N -1.838 -0.353 0.808; C -2.877 0.574 1.168; H -1.401 -2.409 0.830; H -3.095 -2.025 0.484; H -2.457 -1.877 2.132; H -3.108 0.536 2.243; H -2.591 1.600 0.924; H -3.810 0.362 0.627; C 2.380 -1.300 -1.291; N 0.989 -1.499 -0.965; C 0.509 -2.780 -1.409; H 2.557 -1.315 -2.376; H 3.017 -2.074 -0.840; H 2.740 -0.338 -0.911; H -0.555 -2.899 -1.192; H 0.632 -2.901 -2.495; H 1.046 -3.610 -0.926"}}, {"species": "OH", "name": "hydroxyl radical", "formula": "HO", "smiles": "[OH]", "spin": "doublet", "⟨S²⟩_in_ωB97M-V": 0.753}], "run_times": ["search over shapes, conformers and spins, with the learned potential OrbMol-v2, 3 runs (2 to 30 atoms): 14 to 213 s each on 4 vCPUs (AMD EPYC, Intel Xeon).", "PBE0-D3(BJ) relaxations and vibrations, in the DFT code, 2 runs (28 to 30 atoms): 176 to 262 s each on 16 vCPUs (AMD EPYC).", "single points in four functionals, with PBE0's charges and bond orders, in the DFT code, 2 runs (28 to 30 atoms): 112 to 202 s each on 16 vCPUs (AMD EPYC).", "PBE0-D3(BJ) relaxations and vibrations, in the DFT code (2 atoms): 5 s on 4 vCPUs (AMD EPYC).", "single points in four functionals, with PBE0's charges and bond orders, in the DFT code (2 atoms): 8 s on 4 vCPUs (AMD EPYC).", "PBE0 single points without and with spin–orbit coupling, in the DFT code, 2 runs (28 to 30 atoms): 19 to 133 s each on 8 vCPUs (AMD EPYC).", "CCSD(T) in a triple-zeta basis, and MP2 in a quadruple-zeta one, in the DFT code, 2 runs (28 to 30 atoms): 58 to 113 s each on one H200.", "PBE0 single points without and with spin–orbit coupling, in the DFT code (2 atoms): 4 s on 4 vCPUs (AMD EPYC).", "CCSD(T) in a triple-zeta basis, and MP2 in a quadruple-zeta one, in the DFT code (2 atoms): 3 s on 4 vCPUs (AMD EPYC).", "PBE0-D3(BJ) single points of the two unrelaxed fragments, in the DFT code (28 atoms): 51 s on 8 vCPUs (AMD EPYC)."]}